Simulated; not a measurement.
{"formula": "Ca2Zn12Ga5", "space_group": "R-3m", "property": "plasma frequency and Fermi velocity", "method": {"name": "r²SCAN", "program": "The DFT code and BoltzTraP2 26.3.1", "known_error": "In our tests on 28 metals, its plasma frequencies missed the measured ones by 13% in the median and were mostly too high, most of all in the magnets Fe and FeSn, at 1.7 and 2.6 times the measured."}, "notes": ["BoltzTraP2 interpolated the bands from 3984 irreducible k-points. The sums over the Fermi surface are at 300 K, without spin–orbit coupling. The plasma frequency is Drude's, unscreened. All electrons are taken to have one mean free path λ, which isn't calculated. Correlations that make electrons heavier are left out."], "structure": {"cell": {"a": 9.197, "c": 12.86}, "sites": [["Ca", "6c", 0, 0, 0.3348], ["Zn", "18f", 0.3166, 0, 0], ["Zn", "18h", 0.1606, 0.8394, 0.4931], ["Ga", "6c", 0, 0, 0.0974], ["Ga", "9d", 0.5, 0, 0.5]], "relaxed_in": "r²SCAN", "starting_structure": "a calculated one from the Alexandria database"}, "values": {"plasma_frequency_eV": 4.69, "rms_fermi_velocity_1e5_m_per_s": 8.21, "resistivity_times_mean_free_path_1e-16_ohm_m2": 19.4, "lowest_plasma_frequency_eV": 4.4, "highest_plasma_frequency_eV": 4.83, "resistivity_times_mean_free_path_along_best_axis_1e-16_ohm_m2": 17.9, "resistivity_times_mean_free_path_along_worst_axis_1e-16_ohm_m2": 23.1}, "ground_state": {"method": "r²SCAN", "program": "dft", "energy_above_hull_meV_per_atom": 85, "magnetic_order": "none"}, "notes_on_the_results": {"notes": ["The plasma frequency is 4.83 eV in the ab plane and 4.40 along c, with a root mean square of 4.69. On their own k-mesh, these sums have 0.21 states per eV and atom at the Fermi level.", "The resistivity times λ is 17.9 × 10⁻¹⁶ Ω m² in the ab plane and 23.1 along c, with a harmonic mean of 19.4."]}, "run_times": {"this_property": ["r²SCAN single point with band energies, 13 runs (19 atoms, 175 k-points): from 8 s (bands at 35 k-points) to 3.1 min (bands at 1,328 k-points) on 16 vCPUs, summing to 19 min.", "BoltzTraP2, band interpolation and Boltzmann transport, 5 runs (19 atoms, 8 bands): from 8 s (213 irreducible k-points) to 18 s (1,353 irreducible k-points) on 4 vCPUs (AMD EPYC), summing to 59 s.", "BoltzTraP2, band interpolation and Boltzmann transport (19 atoms, 8 bands, 3,984 irreducible k-points): 67 s on 32 vCPUs (AMD EPYC).", "Together these used 5.8 vCPU-hours."]}}